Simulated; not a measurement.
{"formula": "TlInZrSe3", "space_group": "P2_1/m", "property": "orbital make-up of the electronic states", "method": {"name": "r²SCAN+rVV10, with Löwdin's projections of the states", "program": "our DFT code", "known_error": "In our tests on 61 crystals, our DFT code and VASP agreed within 0.05 eV on a centre and 1 point on a share nine times in ten, but another choice of orbitals often changes a share by 10 to 60% of itself, and typically moves a centre by 0.1 eV, or by 0.3 for an early metal's d and 0.7 for a metal's p."}, "notes": ["Our DFT code projects the states on free atoms' orbitals, made orthogonal by Löwdin's method, and our own script averages over energy, so counts and shares are approximate.", "A shell's centre is the mean energy of the middle 80% of its filled states, over all its element's atoms, and its marks are the means around their 10% and 90% points. Its count includes its share of the bonds, so a formally empty shell has one too.", "Energies are from the valence-band top, and states are counted down to −17 eV. A shell may have gaps between its marks, so its centre is a mean and needn't be a level. Weight in a distant band can pull a mark far out, and the centre too.", "The shares of the highest filled and the lowest empty state are means over any states that are degenerate with them. Those within 0.3 eV can differ, since a flatter band nearby can outweigh that state.", "The rest of the states lies in shells that aren't named, such as most elements' outer s, or in no orbital, as between the atoms. Most metals' empty p shells aren't projected on, so their neighbours' counts and shares take in part of that weight.", "These states are calculated without spin–orbit coupling, which would split In 5p, Se 4p and Tl 6p."], "caution": "The crystal's structure or ground state is in some doubt; see the notes after the results.", "structure": {"cell": {"a": 8.898, "b": 3.877, "c": 9.625, "beta": 98.25}, "sites": [["Tl", "2e", 0.1074, 0.25, 0.2058], ["In", "2e", 0.7596, 0.25, 0.5092], ["Zr", "2e", 0.4035, 0.25, 0.8314], ["Se", "2e", 0.1403, 0.25, 0.6705], ["Se", "2e", 0.4873, 0.25, 0.3194], ["Se", "2e", 0.6866, 0.25, -0.0009]], "relaxed_in": "r²SCAN+rVV10", "starting_structure": "a calculated one, made by putting other elements into a structure from the Materials Project or the Crystallography Open Database and relaxing it with the learned potential PET-OMat"}, "values": {"filled_shells": {"Tl 6s": {"electrons_per_atom": 1.8, "centre_eV": -5.52, "lower_mark_eV": -7.1, "upper_mark_eV": -2.3}, "Tl 6p": {"electrons_per_atom": 1.0, "centre_eV": null, "lower_mark_eV": null, "upper_mark_eV": -0.9}, "In 5s": {"electrons_per_atom": 1.5, "centre_eV": -3.89, "lower_mark_eV": -7.8, "upper_mark_eV": -0.8}, "In 5p": {"electrons_per_atom": 1.4, "centre_eV": null, "lower_mark_eV": null, "upper_mark_eV": -1.2}, "Zr 4d": {"electrons_per_atom": 2.6, "centre_eV": null, "lower_mark_eV": null, "upper_mark_eV": -1.4}, "Se 4p": {"electrons_per_atom": 4.6, "centre_eV": -3.08, "lower_mark_eV": -5.1, "upper_mark_eV": -1.4}}, "shares_within_0.3_eV_of_the_valence_band_top_percent": {"Se 4p": 47, "In 5s": 17, "Zr 4d": 11, "Tl 6p": 10, "In 5p": 7, "Tl 6s": 5, "the rest": 3}, "shares_within_0.3_eV_of_the_conduction_band_bottom_percent": {"Zr 4d": 61, "Tl 6p": 15, "Se 4p": 10, "In 5p": 4, "In 5s": 2, "the rest": 6}, "shares_of_the_highest_filled_state_percent": {"Se 4p": 50, "In 5s": 17, "Tl 6p": 10, "In 5p": 7, "Zr 4d": 7, "Tl 6s": 6, "the rest": 3}, "shares_of_the_lowest_empty_state_percent": {"Zr 4d": 78, "Se 4p": 12, "Tl 6p": 2, "In 5p": 1, "the rest": 7}}, "ground_state": {"method": "r²SCAN+rVV10", "program": "our DFT code", "energy_above_hull_meV_per_atom": 17, "magnetic_order": "none"}, "notes_on_the_results": {"notes": ["Part of Tl 6p lies far down, among the s bands, which pull its lower mark down to −12.1 eV, and can pull its centre too, which comes out at −4.24 eV, so neither is given as a value.", "Part of In 5p lies far down, among the s bands, which pull its lower mark down to −13.2 eV, and can pull its centre too, which comes out at −5.05 eV, so neither is given as a value.", "Part of Zr 4d lies far down, among the s bands, which pull its lower mark down to −9.6 eV, and can pull its centre too, which comes out at −3.57 eV, so neither is given as a value.", "The remaining notes are on the crystal's structure and ground state.", "The crystal's relaxation moved far from the starting structure.", "The crystal's strongest bonds, judged by their lengths, formed layers before its relaxation, and now form a three-dimensional network.", "In r²SCAN+rVV10, a gap as narrow as this crystal's is often half the real one, or less."]}, "run_times": {"this_property": ["Our DFT code, r²SCAN+rVV10 single point with density of states (12 atoms, 96 k-points, 588-point k-mesh for the density of states): 29 s on 16 vCPUs (AMD EPYC)."]}}